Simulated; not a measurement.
{"property": "capture of carriers at a defect's level", "host": "diamond", "formula": "C", "space_group": "Fd-3m", "defect": "W on a site of C", "symbol": "W_C", "level": "(+1/0)", "series": ["Capture at the levels of W_C in diamond", "Capture at the (+1/0) level of W_C in diamond, alone and with a neighbouring defect", "Capture at the (+1/0) level of defects on a site of C in diamond", "Capture at the (+1/0) level of W on a group-IV site, in several hosts"], "method": "Every value is calculated by DFT, and not measured, in our plane-wave PAW DFT code. Each is under its method's name: the screened hybrid HSE06; DD-r²SCAN, which is r²SCAN with a share of 1/ε∞ = 0.173 of unscreened exact exchange; the middle-range hybrid HISS; or plain r²SCAN, whose gap is too narrow. The cell has 216 sites, on r²SCAN's lattice, with a shifted 2×2×2 k-mesh and smooth cutoffs centred on 390 eV (HSE06, DD-r²SCAN, HISS and r²SCAN). Each charge's start came from a search of many sites, shapes and spins in r²SCAN and HSE06. HSE06 relaxed those starts. To find two states that a downhill path joins, one charge's structure is then given the other charge and relaxed. Each method relaxed both states at those spins, and followed each along the line through the minima, with closed shells kept unpolarised. Lower electronic states were searched for at both minima's structures, and not at the other points. The points take a looser SCF tolerance than the default, which moved a test's energy by under 0.2 meV. Where the carrier leaves its orbital on the defect, the difference of the two curves is extended as a straight line. Levels have Kumagai and Oba's correction (Phys. Rev. B 89, 195205), and count from that method's own band edges. Cross-sections follow Alkauskas, Yan and Van de Walle (Phys. Rev. B 90, 075202), on each method's anharmonic curves. All take HSE06's electron–phonon coupling with the bands within 26 meV of the edge, uncorrected for the cell's charge, and a point charge's Sommerfeld factor at HSE06's harmonic mean mass. That analysis is by our own code. There is no spin–orbit coupling, dispersion term, vibrational entropy or narrowing of the gap by vibrations.", "lab_check": {"result": "This kind missed most of the marks that were set before it was compared with measurements. Only its levels passed. The figures are HSE06's, mostly for Si, Ge and GaN, and no gate oxide or silicon nitride was checked.", "levels": "Passed in HSE06 and DD-r²SCAN, and missed in the other two. 55 of 57 were found, and missed by 0.13 eV on average (10% of the gap), and by up to 0.67. DD-r²SCAN's missed by 0.13, HISS's by 0.18 and r²SCAN's by 0.28. Differences within a host missed by 0.14 eV, which is 90% of their mean size, though those over 0.2 eV had the right sign in 93% of pairs. The only three in oxides (Ga₂O₃ and ZnO) were all about 0.4 eV too shallow (34 to 71% of their depth). HSE06's gaps of GaN and AlN are 8% too narrow, and the other hybrids' 5 to 16% too wide. Oxides' gaps may be further off.", "relaxation_energies": "Missed. 20 were too large by 0.17 eV on average (53% of the measured mean), as an offset and not a factor, and the other hybrids' were larger still. In GaN about 0.07 eV of that comes from how the measured ones are defined. Changes within a host were good to 28%, and those over 0.1 eV had the right sign in 96% of pairs. Ten phonon energies were 37% too low, largely as they leave out the ions beyond the cell.", "light": "Missed. All 16 energies were too low, by 0.45 eV on average (17%; DD-r²SCAN's missed by 12% and HISS's by 11%) and by up to 1.3 in ZnO, though changes over 0.2 eV within a host all had the right sign. Ten widths in GaN were within 11% on average, but their order was unreliable.", "cross_sections": "Missed badly. 30 of 44 got a value. The 16 that release under three times their relaxation energy were off by a median factor of 10, and by up to 10⁵. The other 14 were off by a median factor of about 6,000, and by up to 10¹⁰ or more, nearly all too low, as were all 7 at attractive centres.", "barriers": "Missed. The cross-sections' own had a value for only 11, which missed by 0.02 eV on average, or as much as their size. Of the 16 classical barriers on the curves, 8 were under 0.1 eV, and the rest were 0.12 to 2.3 eV. So a high barrier or a small cross-section here doesn't show that the real capture is slow."}, "known_error": "A random sample, of 69 levels of 25 defects, was repeated in HSE06 in a cell about twice as large, at one k-point. In gaps over 2 eV the levels moved by 0.3% of the gap on average, the relaxation energies by 1.5% of their mean and the barriers by 5% of theirs. In narrower gaps those were 1.3%, 7% and 27%, the last mostly in a few cases. Cross-sections typically moved under twofold, but at worst by over 10⁵ (in Ge). By the later, fuller set of those repeats, about one in nine distances between the minima, and one in seven Huang–Rhys factors, moved by 10% or more. Searching 26 crossings in all coordinates changed their barriers by about 20% of their mean, and lowered 5 by over 0.1 eV. In a small cell, VASP's HSE06 repeated 172 sums of the two relaxation energies to 0.3% of their mean in the wider gaps, and to 0.5% in the narrower. In one more it ended in another electronic state, and was 55% higher. A barrier that rests on an extended curve is rough. Searching 47 defects again, with three times the random moves, found a state that was over 0.1 eV lower at 5 of their 154 stable charges (3%), all in oxides.", "definitions": "Q is the mass-weighted distance along the straight line from the higher charge's minimum (x = 0) to the lower's (x = 1). A charge's relaxation energy is its energy at the other's structure above its own minimum. Its phonon energy is from the cell's curvature along Q about that minimum, and its Huang–Rhys factor counts the phonons in its relaxation. A barrier on the curves is the least classical energy at which the two states meet, with the carrier at its band's edge. Tunnelling or a crossing off the line can make a real activation energy far lower, and a repulsive centre's field adds to it. Marcus's is (released − λ)²/4λ, for the mean relaxation energy λ, where the two are within twofold. A capture is inverted if it releases more than the final charge's relaxation energy. Light's energies are vertical ones, between the level and that band's edge. They're given where they lie in the gap and both charges keep the carrier on the defect, and don't show that it glows. A width is at half height, for a Gaussian. It takes one vibration along the line for all those in the cell, and so is narrower than they would give wherever soft and stiff ones both take part. A cross-section is for direct capture by many phonons alone, into one final structure, and is the coefficient over √(3kT/m), with the density-of-states mass. It leaves out capture through excited or hydrogen-like states, other vibrations, Auger capture and light, so a real one can be far larger. The carrier is taken to be in its band, though many oxides trap holes by themselves. A host's atom between the sites, with an empty site beside it, has sometimes just swung aside by about 1 Å, with its bonds whole. A small v is a vacancy.", "band_gap_eV": {"HSE06": 5.29, "DD-r²SCAN": 5.59, "HISS": 6.02, "r²SCAN": 4.36}, "level_above_valence_band_eV": {"HSE06": 1.26, "DD-r²SCAN": 1.28, "HISS": 1.57, "r²SCAN": 0.74}, "distance_between_the_minima_u½Å": {"HSE06": 0.34, "DD-r²SCAN": 0.33, "HISS": 0.33, "r²SCAN": 0.33}, "longest_move_of_an_atom_Å": {"HSE06": 0.03, "DD-r²SCAN": 0.02, "HISS": 0.02, "r²SCAN": 0.02}, "states": [{"charge": 1, "net_spin_μB": 1, "structure_in_HSE06": "One W lies on a 4-fold site of C, with 12 C at 1.86 to 2.60 Å. Only an atom's twelve nearest neighbours are counted, and others may be as near as the last.", "relaxation_energy_eV": {"HSE06": 0.07, "DD-r²SCAN": 0.07, "HISS": 0.07, "r²SCAN": 0.07}, "phonon_energy_meV": {"HSE06": 69, "DD-r²SCAN": 71, "HISS": 73, "r²SCAN": 69}, "Huang_Rhys_factor": {"HSE06": 1.0, "DD-r²SCAN": 0.93, "HISS": 0.93, "r²SCAN": 0.94}}, {"charge": 0, "net_spin_μB": 2, "structure_in_HSE06": "One W lies on a 4-fold site of C, with 12 C at 1.87 to 2.59 Å. Only an atom's twelve nearest neighbours are counted, and others may be as near as the last.", "relaxation_energy_eV": {"HSE06": 0.08, "DD-r²SCAN": 0.08, "HISS": 0.08, "r²SCAN": 0.08}, "phonon_energy_meV": {"HSE06": 78, "DD-r²SCAN": 80, "HISS": 81, "r²SCAN": 78}, "Huang_Rhys_factor": {"HSE06": 1.1, "DD-r²SCAN": 1.0, "HISS": 1.0, "r²SCAN": 1.0}}], "electron_capture": {"reaction": "W_C(+1) + e⁻ → W_C(0)", "centre": "attractive", "energy_released_eV": {"HSE06": 4.04, "DD-r²SCAN": 4.31, "HISS": 4.45, "r²SCAN": 3.62}, "barrier_on_the_curves_eV": {"HSE06": "over 2.5", "DD-r²SCAN": "over 2.5", "HISS": "over 2.5", "r²SCAN": "over 2.5"}, "Marcus's_barrier_eV": {"HSE06": "over 2.5", "DD-r²SCAN": "over 2.5", "HISS": "over 2.5", "r²SCAN": "over 2.5"}, "emitted_light_eV": {"HSE06": 3.95, "DD-r²SCAN": 4.23, "HISS": 4.37, "r²SCAN": 3.54}, "its_width_at_0_K_eV": {"HSE06": 0.2, "DD-r²SCAN": 0.2, "HISS": 0.2, "r²SCAN": 0.19}, "absorbed_light_that_frees_the_carrier_eV": {"HSE06": 4.11, "DD-r²SCAN": 4.38, "HISS": 4.51, "r²SCAN": 3.68}, "doubts_on_the_cross_section": "In HSE06 the capture releases over three times its relaxation energy, where one vibration gives far too little, and other routes usually take over. The coupling is that of one of several orbitals of nearly the same energy, so the carrier's own may differ. An attractive centre often captures much faster through its hydrogen-like states.", "direct_multiphonon_cross_section_at_300_K_cm²": {"HSE06": "under 1e-24", "DD-r²SCAN": "under 1e-24", "HISS": "under 1e-24", "r²SCAN": "under 1e-24"}, "in_HSE06": {"coupling_eV_per_u½Å": 0.05, "coupling_taken_at": "W_C(0)", "Sommerfeld_factor_at_300_K": 17.0}}, "hole_capture": {"reaction": "W_C(0) + h⁺ → W_C(+1)", "centre": "neutral", "energy_released_eV": {"HSE06": 1.26, "DD-r²SCAN": 1.28, "HISS": 1.57, "r²SCAN": 0.74}, "barrier_rests_on_an_extended_curve_in": "HSE06, DD-r²SCAN, HISS and r²SCAN", "barrier_on_the_curves_eV": {"HSE06": "over 2.5", "DD-r²SCAN": "over 2.5", "HISS": "over 2.5"}, "Marcus's_barrier_eV": {"HSE06": "over 2.5", "DD-r²SCAN": "over 2.5", "HISS": "over 2.5", "r²SCAN": 1.54}, "emitted_light_eV": {"HSE06": 1.19, "DD-r²SCAN": 1.21, "HISS": 1.5, "r²SCAN": 0.68}, "its_width_at_0_K_eV": {"HSE06": 0.16, "DD-r²SCAN": 0.15, "HISS": 0.16, "r²SCAN": 0.15}, "absorbed_light_that_frees_the_carrier_eV": {"HSE06": 1.34, "DD-r²SCAN": 1.36, "HISS": 1.65, "r²SCAN": 0.82}, "doubts_on_the_cross_section": "In HSE06 the capture releases over three times its relaxation energy, where one vibration gives far too little, and other routes usually take over. The coupling along the line is very weak, as it is where symmetry forbids it, so other vibrations, or a band just past the edge, may carry the capture.", "direct_multiphonon_cross_section_at_300_K_cm²": {"HSE06": "under 1e-24", "DD-r²SCAN": "under 1e-24", "HISS": "under 1e-24", "r²SCAN": "under 1e-24"}, "in_HSE06": {"coupling_eV_per_u½Å": 0.0002, "coupling_taken_at": "W_C(+1)", "Sommerfeld_factor_at_300_K": 1.0}}, "agreement_between_methods": {"the_level_lies": {"in the gap's lower half": "HSE06, DD-r²SCAN, HISS and r²SCAN"}, "the_lower_barrier_on_the_curves_is": {"neither, within 0.05 eV or both too high": "HSE06, DD-r²SCAN and HISS", "the hole's": "r²SCAN"}, "the_electron's_capture_is": {"inverted": "HSE06, DD-r²SCAN, HISS and r²SCAN"}, "the_hole's_capture_is": {"inverted": "HSE06, DD-r²SCAN, HISS and r²SCAN"}, "range_of_λ_among_the_hybrids_as_percent_of_its_mean": 4}, "atoms_in_HSE06": {"orbital_that_takes_the_carrier": "By Löwdin's projections at x = 0.5 and one k-point, which can make like atoms differ, it has 77% on W1 (mostly d), and 1% on the half of the atoms that is furthest from the defect.", "bonds_and_near_distances_that_change_most_Å_from_+1_to_0": ["C7–W1 2.574 → 2.593", "C5–W1 2.573 → 2.593", "C6–W1 2.573 → 2.593", "C7–C3 1.523 → 1.503", "C5–C2 1.523 → 1.503", "C8–W1 2.574 → 2.593"], "columns": "atom | place at x = 0, in Å from the defect's middle | move to x = 1, in Å | moments at x = 0 and 1, in μB", "nearest_atoms": ["W1 | 0.00 0.00 0.00 | 0.00 0.00 0.00 | 0.68 1.33", "C1 | -1.09 1.06 -1.06 | 0.02 0.01 -0.01 | 0.02 0.04", "C2 | 1.09 1.06 1.06 | -0.02 0.01 0.01 | 0.02 0.04", "C3 | 1.09 -1.06 -1.06 | -0.02 -0.01 -0.01 | 0.02 0.04", "C4 | -1.09 -1.06 1.06 | 0.02 -0.01 0.01 | 0.02 0.04", "C5 | 0.01 1.82 1.82 | 0.01 0.01 0.01 | 0.01 0.03", "C6 | -0.01 1.82 -1.82 | -0.01 0.01 -0.01 | 0.01 0.03", "C7 | 0.01 -1.82 -1.82 | 0.01 -0.01 -0.01 | 0.01 0.03", "C8 | -0.01 -1.82 1.82 | -0.01 -0.01 0.01 | 0.01 0.03"]}, "curves_in_HSE06": {"columns": "x | Q in u½Å | the cell's energy in eV above its own minimum, of W_C(+1) | of W_C(0). Brackets mark a point that the curve leaves out, as one charge's electrons are changing their state there or before it, and a dash one that wasn't obtained.", "points": ["-6.32 | -2.18 | 2.591 | 4.082", "-4.61 | -1.59 | 1.395 | 2.464", "-2.99 | -1.03 | 0.595 | 1.283", "-1.43 | -0.49 | 0.137 | 0.486", "0.00 | 0.00 | 0.000 | 0.085", "0.50 | 0.17 | 0.017 | 0.021", "1.00 | 0.34 | 0.069 | 0.000", "2.28 | 0.79 | (0.200) | 0.144", "3.61 | 1.24 | – | 0.608", "4.93 | 1.70 | – | 1.408", "6.29 | 2.17 | – | 2.608"]}, "host_crystal": {"primitive_cell_Å": ["0.0000 1.7799 -1.7799", "-1.7799 -1.7799 0.0000", "0.0000 1.7799 1.7799"], "supercell_matrix": [[-3, 0, 3], [-3, 0, -3], [-3, -6, -3]], "nearest_image_Å": 10.7, "means_over_directions_in_r²SCAN": {"optical_permittivity": 5.78, "static_permittivity": 5.78}, "masses_of_one_band_and_valley_in_HSE06": {"electron": {"density_of_states": 0.48, "harmonic_mean": 0.37}, "hole": {"density_of_states": 0.61, "harmonic_mean": 0.33}}}, "run_times": ["HSE06 relaxation and search for lower electronic states in our DFT code, 3 runs (216 atoms): 23 to 31 s each on one H100.", "HSE06 in our DFT code: both charges' relaxations, the points of both curves, and the searches for lower electronic states (216 atoms): 207 s on one H100.", "HSE06 relaxation of the perfect supercell, and band edges in the primitive cell, in our DFT code (216 atoms): 9 s on one H200.", "HSE06 electron–phonon couplings with the band edges in our DFT code (216 atoms): 144 s on one H100.", "DD-r²SCAN in our DFT code: both charges' relaxations, the points of both curves, and the searches for lower electronic states (216 atoms): 214 s on one H100.", "DD-r²SCAN relaxation of the perfect supercell, and band edges in the primitive cell, in our DFT code (216 atoms): 15 s on one H200.", "HISS in our DFT code: both charges' relaxations, the points of both curves, and the searches for lower electronic states (216 atoms): 215 s on one H100.", "HISS relaxation of the perfect supercell, and band edges in the primitive cell, in our DFT code (216 atoms): 27 s on one H200.", "r²SCAN in our DFT code: both charges' relaxations, the points of both curves, and the searches for lower electronic states (216 atoms): 1,135 s on 32 vCPUs (Intel Xeon 6975P-C).", "r²SCAN relaxation of the perfect supercell, and band edges in the primitive cell, in our DFT code (216 atoms): 27 s on 32 vCPUs (Intel Xeon)."]}